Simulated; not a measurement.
{"formula": "La2Bi2Ti3O12", "space_group": "I4/mmm", "property": "Seebeck coefficient against doping and temperature", "of": {"carriers": "electrons"}, "method": {"name": "Boltzmann equation at a constant relaxation time, on r²SCAN's bands with spin–orbit coupling", "program": "The DFT code and BoltzTraP2 26.3.1", "known_error": "In our only tests with gaps over 1 eV in r²SCAN, on three oxides and TiCoSb, whose gaps reach 2.2 eV, it fell short of all 14 measured coefficients, typically by a third. Our checks add no k-points between the lines that a note describes, so a value can occasionally be off by several times what they show, above all where many bands cross near an edge, as in a supercell."}, "notes": ["Each mass is that of one parabolic band with as many electrons and the same conductivity or Seebeck coefficient.", "While one sign of carrier conducts, the coefficient depends on how the relaxation time changes with energy, and not on its length. The second set of values has scattering in proportion to the density of states, which in doped crystals missed measurements by more, nearly always falling short, and sometimes had the wrong sign.", "Doping only moves the Fermi level in the static crystal's bands, which is crude at 10²¹ per cm³. Phonon drag and polarons are left out, and whether the crystal can be so doped or so heated isn't calculated."], "caution": "Some of these results are doubtful; see the notes after them.", "structure": {"cell": {"a": 3.824, "c": 32.897}, "sites": [["La", "4e", 0, 0, 0.4342], ["Bi", "4e", 0, 0, 0.2883], ["Ti", "2a", 0, 0, 0], ["Ti", "4e", 0, 0, 0.1293], ["O", "4c", 0, 0.5, 0], ["O", "4d", 0, 0.5, 0.25], ["O", "4e", 0, 0, 0.0588], ["O", "4e", 0, 0, 0.183], ["O", "8g", 0, 0.5, 0.1164]], "relaxed_in": "r²SCAN", "starting_structure": "a calculated one from the Materials Project"}, "values": {"net_doping_per_cm3": [1e+18, 1e+19, 1e+20, 1e+21], "seebeck_coefficient_microvolt_per_K": {"300 K": [-462, -265, -96, -44], "600 K": [-561, -364, -187, -79], "900 K": [-634, -437, -251, -109]}, "seebeck_coefficient_with_scattering_by_density_of_states_microvolt_per_K": {"300 K": [-446, -247, -44, -11], "600 K": [-500, -302, -108, -32], "900 K": [-550, -352, -161, -48]}, "seebeck_coefficient_by_axis_microvolt_per_K": {"a": {"300 K": [-462, -265, -96, -44], "600 K": [-561, -364, -187, -79], "900 K": [-634, -437, -251, -109]}, "c": {"300 K": [-779, -569, -234, 70], "600 K": [-638, -435, -200, 71], "900 K": [-617, -417, -204, 37]}}, "conductivity_over_relaxation_time_1e18_per_ohm_m_s": {"300 K": [0.043, 0.43, 4.0, 30], "600 K": [0.039, 0.38, 3.6, 29], "900 K": [0.035, 0.35, 3.3, 28]}, "conductivity_over_relaxation_time_by_axis_1e18_per_ohm_m_s": {"a": {"300 K": [0.064, 0.64, 5.9, 44], "600 K": [0.058, 0.58, 5.4, 43], "900 K": [0.052, 0.52, 5.0, 42]}, "c": {"300 K": [1.9e-05, 0.00022, 0.01, 0.019], "600 K": [7.6e-05, 0.00079, 0.01, 0.023], "900 K": [7.7e-05, 0.00078, 0.0079, 0.024]}}, "fermi_level_above_the_conduction_band_bottom_eV": {"300 K": [-0.09, -0.02, 0.08, 0.31], "600 K": [-0.22, -0.1, 0.05, 0.3], "900 K": [-0.38, -0.2, 0.0, 0.28]}, "conductivity_mass_in_electron_masses": {"300 K": [0.66, 0.66, 0.71, 0.95], "600 K": [0.73, 0.73, 0.78, 0.98], "900 K": [0.81, 0.82, 0.85, 1.0]}, "seebeck_mass_in_electron_masses": {"300 K": [0.79, 0.77, 0.74, 1.5], "600 K": [0.84, 0.85, 0.92, 1.4], "900 K": [0.99, 1.0, 1.1, 1.3]}, "highest_power_factor_over_relaxation_time_1e10_W_per_m_K2_s": {"300 K": 5.7, "600 K": 18, "900 K": 33}, "doping_at_that_power_factor_per_cm3": {"300 K": 1e+21, "600 K": 8e+20, "900 K": 8e+20}, "seebeck_coefficient_at_that_power_factor_microvolt_per_K": {"300 K": -44, "600 K": -87, "900 K": -121}, "with_a_coefficient_of_at_least_100_microvolt_per_K": {"highest_power_factor_over_relaxation_time_1e10_W_per_m_K2_s": {"300 K": 3.9, "600 K": 18}, "doping_at_that_power_factor_per_cm3": {"300 K": 4e+19, "600 K": 6e+20}, "seebeck_coefficient_at_that_power_factor_microvolt_per_K": {"300 K": -158, "600 K": -100}}, "gap_of_these_bands_eV": 2.59}, "ground_state": {"method": "r²SCAN", "program": "dft", "energy_above_hull_meV_per_atom": 2, "magnetic_order": "none"}, "notes_on_the_results": {"notes": ["The bands have a gap of 2.59 eV, against a gap of 2.59 eV without spin–orbit coupling. r²SCAN puts empty f bands too low and filled ones too high, so these results would be unreliable if the narrow f bands of La lay near a band edge, which this calculation doesn't tell.", "The sums count the calculated bands' states within 1.2 eV of the band edges, with BoltzTraP2's limit on the Fermi function's argument (fd._FD_XMAX) set to 60. For the second set, our script finds the mean squared velocity at each energy in bins of 0.005 meV, on up to eight randomly shifted k-meshes.", "BoltzTraP2 interpolated the bands from 469 k-points that symmetry leaves distinct, and misses further points near the edges by about 1 meV. The crystal's lattice planes lie up to 16.4 Å apart, so each k-point near a band edge was put on a line of 16 across the zone, at right angles to those planes. As a check, the sums were repeated with lines of half as many, and with a Fourier series that is smoother from one line to the next, each time with other random shifts. That changes the given tables of Seebeck coefficients and conductivities by 2% or less, with a coefficient's size taken as at least 86 μV/K and at most 500.", "The values without an axis are for grains of all orientations side by side. It can conduct under 5% as well along c as it does at best, so the coefficient there is of little use.", "The highest power factor is sought among the dopings of 10¹⁷ to 10²¹ per cm³ that give the coefficient the carriers' own sign, and leave the Fermi level within 0.5 eV of the gap. At 300 K it is still rising at one of those limits. At 300 and 600 K its coefficient is under 100 μV/K in size, so the carriers' own conduction of heat would leave a poor thermoelectric.", "The remaining notes are on the crystal's structure and ground state.", "Without spin–orbit coupling, a wide gap in r²SCAN of an oxide of Bi is typically within about 10% of the measured edge of absorption."]}, "run_times": {"this_property": ["r²SCAN+SOC single point with band energies, 3 runs (19 atoms, 49 k-points): from 29 s (bands at 30 k-points) to 42 s (bands at 36 k-points) on 16 vCPUs, summing to 1.7 min.", "r²SCAN+SOC single point with band energies, 2 runs (19 atoms, 49 k-points, bands at 169 k-points): 2.0 to 3.7 min each on 16 vCPUs (Intel Xeon).", "BoltzTraP2, band interpolation and Boltzmann transport, 3 runs (19 atoms, 19 bands): from 20 s (259 irreducible k-points) to 39 s (469 irreducible k-points) on 4 vCPUs (AMD EPYC), summing to 92 s.", "Together these used 2.1 vCPU-hours."]}}